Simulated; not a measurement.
{"formula": "LaGeS3", "space_group": "P2_1/c", "property": "dielectric response", "method": {"name": "r²SCAN perturbation theory, at 0 K", "program": "dft", "known_error": "In our tests against measurements, in r²SCAN, electronic permittivities of main-group and closed-shell compounds were typically 4% too high (65 crystals), and static ones under 20 were 4% off (85, mostly measured at room temperature)."}, "notes": ["The indices and the reflectance, at normal incidence, hold well below the gap and above the vibrations, and the polarisability is by Clausius and Mossotti's relation. A single permittivity is a mean over directions, and the single index and the reflectance follow from the mean electronic permittivity. The principal indices are listed lowest first, and the birefringence is their spread.", "Tensors have x along a and y in the plane of a and b, and a Born tensor is that of the atom at its site's listed position, with a row for each direction of the field. An element's sites are numbered in the structure's order.", "The listed frequencies are harmonic, at Γ and transverse, with each degenerate set given once. Stability away from Γ wasn't calculated.", "The remaining notes are on the crystal's structure and ground state.", "The gap in r²SCAN is typically 20 to 30% too narrow, by our tests."], "caution": "Some of these results are doubtful; see the notes after them.", "structure": {"cell": {"a": 6.782, "b": 7.669, "c": 11.247, "beta": 124.44}, "sites": [["La", "4e", 0.2139, 0.1254, 0.2528], ["Ge", "4e", 0.1502, 0.604, 0.0711], ["S", "4e", 0.0697, 0.1801, 0.9298], ["S", "4e", 0.2921, 0.6878, 0.9452], ["S", "4e", 0.4193, 0.0198, 0.777]], "relaxed_in": "r²SCAN", "starting_structure": "a calculated one from the Alexandria database"}, "values": {"static_permittivity": 15.4, "electronic_permittivity": 6.34, "ionic_permittivity": 9.04, "refractive_index": 2.52, "principal_refractive_indices": [2.484, 2.535, 2.536], "birefringence": 0.051, "reflectance_below_the_gap": 0.186, "electronic_polarisability_Å3_per_formula_unit": 18.4, "static_permittivity_tensor": [[16.0, 0, 1.8], [0, 14.0, 0], [1.8, 0, 16.1]], "electronic_permittivity_tensor": [[6.27, 0, 0.12], [0, 6.43, 0], [0.12, 0, 6.32]], "born_charges_e": [{"site": "La", "mean": 4.25, "tensor": [[4.35, -0.07, -0.14], [-0.01, 4.35, -0.08], [0.24, -0.69, 4.05]]}, {"site": "Ge", "mean": 2.14, "tensor": [[2.26, -0.41, 0], [-0.56, 2.17, -0.45], [-0.25, -0.09, 1.99]]}, {"site": "S1", "mean": -2.22, "tensor": [[-1.89, 0.02, 0.5], [0.17, -2.75, -0.35], [0.56, -0.39, -2.01]]}, {"site": "S2", "mean": -2.08, "tensor": [[-2.3, 0.41, 0.05], [0.15, -1.56, 0.09], [-0.11, -0.23, -2.38]]}, {"site": "S3", "mean": -2.09, "tensor": [[-2.41, 0.46, -0.41], [0.7, -2.21, -0.33], [-0.44, -0.49, -1.64]]}], "infrared_active_frequencies_cm-1": [67, 73, 73, 95, 96, 101, 101, 109, 113, 137, 146, 151, 162, 170, 174, 192, 200, 208, 211, 233, 246, 352, 356, 388, 397, 413, 417], "permittivity_that_each_adds": [0.05, 0.17, 0.03, 0.23, 1.1, 1.6, 0.15, 0.27, 0.59, 0.0, 0.11, 1.42, 0.05, 0.24, 0.76, 0.33, 0.06, 0.55, 0.06, 0.39, 0.36, 0.06, 0.03, 0.19, 0.07, 0.11, 0.05], "other_optical_frequencies_cm-1": [63, 72, 73, 85, 89, 99, 118, 124, 126, 136, 145, 146, 168, 171, 188, 189, 209, 212, 217, 221, 224, 255, 293, 294, 375, 381, 399, 402, 406, 411], "highest_polar_longitudinal_frequency_cm-1": 428}, "ground_state": {"method": "r²SCAN", "program": "dft", "energy_above_hull_meV_per_atom": 21, "magnetic_order": "none"}, "notes_on_the_results": {"notes": ["The k-mesh may be coarse for the vibrations. It wasn't refined further, since a small error in their forces would change the static permittivity by under 4%.", "Of the 9.04 that the ions add to the mean permittivity, 1.60 comes from the vibration at 101 cm⁻¹ (kinetic energy 42% La, 34% Ge and 24% S), 1.42 from that at 151 cm⁻¹ (80% S and 12% La) and 1.10 from that at 96 cm⁻¹ (41% La, 38% S and 20% Ge). The lowest vibration that adds 0.1 or more is at 73 cm⁻¹ (44% Ge, 33% La and 23% S), and adds 0.17. The polar vibrations' mean frequency, weighted by what each adds and taken over inverse squares, is 126 cm⁻¹.", "The lowest optical vibration's kinetic energy is 72% La, 18% S and 10% Ge, and the highest one's 64% S and 35% Ge.", "The structure's symmetry forbids piezoelectricity."]}, "run_times": {"this_property": ["r²SCAN DFPT Γ-point phonons, permittivity and Born charges with their ground state (20 atoms, 36 k-points, further k-points of its own for the field's response): 6 s on one H100 GPU."]}}